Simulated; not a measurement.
{"formula": "Al6(BO3)5F3", "space_group": "P6_3/m", "property": "electronic permittivity and Born charges", "method": {"name": "HSE06 perturbation theory, with the ions held, on the structure from r²SCAN", "program": "dft", "known_error": "In our tests of HSE06 on 19 crystals without moments, the electronic permittivity was typically 2% from the measured one, and at worst 35% too low."}, "notes": ["The indices and the reflectance, at normal incidence, hold well below the gap and above the vibrations, and the polarisability is by Clausius and Mossotti's relation. A single permittivity is a mean over directions, and the single index and the reflectance follow from the mean electronic permittivity. The principal indices are listed lowest first, and the birefringence is their spread.", "Tensors have x along a and y in the plane of a and b, and a Born tensor is that of the atom at its site's listed position, with a row for each direction of the field. An element's sites are numbered in the structure's order.", "The structure's stability wasn't tested in HSE06.", "The remaining notes are on the crystal's structure and ground state.", "The gap in r²SCAN is typically 20 to 30% too narrow, by our tests."], "structure": {"cell": {"a": 8.558, "c": 8.172}, "sites": [["Al", "12i", 0.0152, 0.3525, 0.0753], ["B", "4f", "1/3", "2/3", 0.5543], ["B", "6h", 0.2335, 0.231, 0.25], ["O", "6h", 0.3029, 0.1167, 0.25], ["O", "12i", 0.0884, 0.8035, 0.1017], ["O", "12i", 0.1501, 0.561, 0.5545], ["F", "6h", 0.1128, 0.5001, 0.25]], "relaxed_in": "r²SCAN", "starting_structure": "a measured one from the Crystallography Open Database"}, "values": {"electronic_permittivity": 2.65, "refractive_index": 1.63, "principal_refractive_indices": [1.623, 1.63, 1.63], "birefringence": 0.007, "reflectance_below_the_gap": 0.057, "electronic_polarisability_Å3_per_formula_unit": 22.0, "electronic_permittivity_tensor": [[2.66, 0, 0], [0, 2.66, 0], [0, 0, 2.64]], "born_charges_e": [{"site": "Al", "mean": 3.07, "tensor": [[3.16, -0.07, -0.08], [-0.02, 2.97, -0.32], [0.19, -0.03, 3.09]]}, {"site": "B1", "mean": 2.14, "tensor": [[2.74, 0.01, 0], [-0.01, 2.74, 0], [0, 0, 0.94]]}, {"site": "B2", "mean": 2.21, "tensor": [[2.16, -0.79, 0], [-0.9, 1.65, 0], [0, 0, 2.82]]}, {"site": "O1", "mean": -1.74, "tensor": [[-1.83, 0.64, 0], [0.73, -1.74, 0], [0, 0, -1.65]]}, {"site": "O2", "mean": -1.75, "tensor": [[-1.55, -0.38, 0.49], [-0.41, -1.45, -0.01], [0.4, -0.01, -2.25]]}, {"site": "O3", "mean": -1.73, "tensor": [[-2.22, -0.37, -0.05], [-0.35, -1.88, -0.25], [-0.01, -0.15, -1.07]]}, {"site": "F", "mean": -1.1, "tensor": [[-0.89, 0.03, 0], [0.01, -1.06, 0], [0, 0, -1.34]]}]}, "measured": ["Measured: refractive index 1.64 (jeremejevite, at 589 nm, mean index).", "Measured: size of the birefringence 0.008 (jeremejevite, at 589 nm)."], "ground_state": {"method": "r²SCAN", "program": "dft", "energy_above_hull_meV_per_atom": 0, "magnetic_order": "none"}, "run_times": {"this_property": ["HSE06 single point (58 atoms, 2×2×2 k-mesh): 21 s on 16 vCPUs (AMD EPYC).", "HSE06 DFPT permittivity and Born charges with their ground state (58 atoms, 2×2×2 k-mesh): 6.0 min on 32 vCPUs (AMD EPYC).", "Together these used 3.3 vCPU-hours."]}}